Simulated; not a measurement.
{"formula": "Rb3Mg2Br7", "space_group": "Cmmm", "property": "band gap", "method": {"name": "HSE06, without phonons or spin–orbit coupling, but for the values that name the coupling", "program": "dft"}, "notes": ["HSE06's band edges were sought on its k-mesh, at points where the ground state's bands lie at or near their edges, and where its own levels pointed to a narrower gap. So a place that symmetry doesn't fix is usually taken from those bands, and is only rough.", "Coordinates of k are in the reciprocal axes of the conventional cell."], "caution": "The crystal's structure or ground state is in some doubt; see the notes after the results.", "structure": {"cell": {"a": 5.362, "b": 26.689, "c": 5.197}, "sites": [["Rb", "2a", 0, 0, 0], ["Rb", "4i", 0, 0.186, 0], ["Mg", "4j", 0, 0.3983, 0.5], ["Br", "2c", 0.5, 0, 0.5], ["Br", "4i", 0, 0.4023, 0], ["Br", "4j", 0, 0.0968, 0.5], ["Br", "4j", 0, 0.3006, 0.5]], "relaxed_in": "r²SCAN+rVV10", "starting_structure": "a calculated one from the Alexandria database"}, "values": {"band_gap_eV": 4.49, "gap_type": "indirect", "valence_top_at": "near k = (0.43, 0, 0.34)", "conduction_bottom_at": "Γ", "least_direct_gap_eV": 4.73, "least_direct_gap_at": "Γ", "band_gap_with_spin_orbit_eV": 4.43}, "ground_state": {"method": "r²SCAN+rVV10", "program": "dft", "energy_above_hull_meV_per_atom": 28, "band_gap_eV": 4.06, "magnetic_order": "none"}, "notes_on_the_results": {"notes": ["The gap with spin–orbit coupling is HSE06's, less the 0.06 eV that the coupling takes from the gap in r²SCAN on this structure.", "The remaining notes are on the crystal's structure and ground state.", "The crystal's strongest bonds, judged by their lengths, formed layers before its relaxation, and now form a three-dimensional network."], "on_the_method": {"known_error": "In our tests on ten ionic halides to which it gave 4 to 6 eV, HSE06 was 1.1 to 2.6 eV narrower than the measured band gap."}}, "run_times": {"this_property": ["HSE06 single point with band energies (12 atoms, 20 k-points, bands at 7 k-points): 20 s on 16 vCPUs (Intel Xeon).", "r²SCAN single point, 2 runs (12 atoms): 13 s (36 k-points) and 19 s (100 k-points) on 4 vCPUs (Intel Xeon).", "r²SCAN single point with band energies (12 atoms, 36 k-points, bands at 46 k-points): 7 s on 16 vCPUs (Intel Xeon).", "r²SCAN single point with band energies, 2 runs (12 atoms, 36 k-points): 21 s (bands at 33 k-points) and 22 s (bands at 45 k-points) on 4 vCPUs (Intel Xeon).", "r²SCAN+SOC single point with band energies (12 atoms, 36 k-points, with a search for the band edges over many further k-points): 14 s on 16 vCPUs (Intel Xeon).", "Together these used 16 vCPU-minutes.", "Of these, the runs added for a study of the band edges with spin–orbit coupling (methods run: r²SCAN, r²SCAN+SOC) used 11 vCPU-minutes.", "A calculation may also rest on runs that weren't added for it."]}}